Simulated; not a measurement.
{"title": "Selective deposition: a molecule's loss from a full layer of aniline on amorphous MoO₃ with 4.1 OH per nm² (a model of molybdenum's native oxide), by heat", "notation": "A star marks what is bound to the surface. Where an atom or a bond is called the face's, it may be the layer's.", "scope": "Only a few sorts of loss were searched, and “the by-product” is whatever leaves the layer. The molecule's going back as it came isn't among them. A step that takes a proton of the face's was tried only for a molecule with one nearby. No other isomer of what leaves was searched.", "series": [{"series": "Selective deposition: a molecule's loss from a layer of aniline on each surface, by heat", "what_changes": "the surface"}, {"series": "Selective deposition: a molecule's loss from a layer of each inhibitor on amorphous MoO₃ with 4.1 OH per nm² (a model of molybdenum's native oxide), by heat", "what_changes": "the inhibitor"}], "method": {"slab": "The slab is a free film of fixed area, which a learned potential quenched from the melt, gave three split water molecules on top, and annealed. r²SCAN+rVV10 then relaxed it, and found no lower form in three anneals of 2 ps from 600 K. Its lower part is held, and its back is bare. It carries a layer of C₆H₆N from aniline, held by N–Mo bonds, in place of some of the face's OH (aniline + OH* → C₆H₆N* + H₂O), with 4 in the cell, or 2.7 per nm². Learned potentials proposed that packing, and it's full by our own criterion. For each sort of loss up to three molecules were tried, from the half that the potential finds better held (or the nearest pairs, for a disulfide), and the easiest is given. A weaker one may go sooner, and the last ones later. For this record DFT relaxed all but the 43 held atoms of the slab's 149 (Mo₂₄C₂₄H₂₆N₄O₇₁), in a periodic cell of 13.00 by 13.00 Å at 120° (1.46 nm²) that is 32.5 Å high.", "dft": "Plane-wave PAW DFT, with a cutoff of 540 eV (around which the plane waves fade out), the Γ point alone, Gaussian smearing of 0.01 eV and a dipole correction. Each gas is one molecule in a box, at the same cutoff. Structures were converged on r²SCAN+rVV10's own forces, to 0.03 eV/Å unless a doubt says otherwise, by our optimiser, in which a learned potential only chooses the next point. Each energy is then a single point with a search for lower electronic states, magnetic ones included. The values in HSE06-D3(BJ), optB88-vdW and rev-vdW-DF2 are such single points on r²SCAN+rVV10's structures, and not those methods' own minima or saddles. ωB97M-V was run only where r²SCAN+rVV10 gives the slab a gap of over 1.2 eV in all the states concerned.", "search_for_reactions": "The sorts of reaction were chosen by rule, from the molecule's groups and the face's sites. Each was searched with the potential PET-MAD (PET-MAD-S 1.6, learned from r²SCAN without spin), with D3(BJ) added, from many conformers at a few sites of each kind, by climbing from half-made bonds and by driving them. DFT followed the likeliest paths of the likeliest sorts, going by their tops and by how firmly their products are held. A product is its own path's, where one was joined, and a lower one may lie at another site. No barrier was searched for between the layer and a path's own start. A lower path, or another reaction altogether, may exist.", "states": "All of these are r²SCAN+rVV10's, unless a key names another method. An atom's number is its place in the cell, and a bonded neighbour is any atom within about 1.3 times the sum of the covalent radii, which at a saddle can be a mere contact. Atoms' moments are Hirshfeld's. A slab's gap and edges are those of the whole thin slab at its k-points, surface states and underside included, so they aren't the material's own. The dipole is the whole cell's, and is positive where its positive end is on top. Positions are those of the molecule and the atoms that hold it, with the vacuum along +z."}, "known_errors": ["This method's transition states missed our check against measurements: r²SCAN+rVV10 put 18 of 19, mostly of small molecules on silicon and metals, lower against the gas than experiments do, and was off by 0.38 eV on average (76% of their mean size, or 3.7 decades in a rate at 250 °C), and rev-vdW-DF2 by 0.30 eV (59%). A second check judged r²SCAN+rVV10's mean errors by pass marks that we fixed beforehand. Its measurements are mostly of small molecules, and its desorptions mostly of weakly bound ones, near 200 K. The 55 free-energy barriers to desorption from metals were 22% off, mostly too high, which passes, but is no better than guessing one value for all (rev-vdW-DF2 was 30% off, mostly too low, and misses). Without Au and Ag r²SCAN+rVV10's error is 32%, which would miss. The 31 on bare oxides and graphite were 18% off, which passes (rev-vdW-DF2 was 29% off, and misses). The 20 prefactors of desorption were 1.5 decades off, mostly too high, which only just passes, but is no better than guessing one value for all. The 16 free-energy barriers to a first reaction on metals were 26% off, mostly too low, which misses (rev-vdW-DF2 was 26% off, mostly too low, and misses). The 14 free-energy barriers to a layer's decomposition on metals were 51% off, mostly too high, which misses, and is no better than guessing one value for all (rev-vdW-DF2 was 50% off, and misses). The worst was four times too high, in a perfect layer that left its fragments no free site, and 3 more layers gave no value. The 10 chances that a precursor reacts at a collision were 4.2 decades off, too high in 8, which misses, and is no better than guessing one value for all (rev-vdW-DF2 was 4.0 decades off, too high in 8, and misses). About half of those references are our estimates from the dose that saturates a face, whereas the calculation is for its best site. The 12 chances that H₂ or CH₄ reacts at a collision with a metal were 1.6 decades off, too high in 12, which passes (rev-vdW-DF2 was 1.0 decades off, too high in 10, and passes). The 43 full layers' densities were 27% off, which misses. On metals the outcome was right for 42 of 43 molecules that react on heating, and 18 of 27 that leave whole, which misses. Another 5 of its slowest cases hadn't ended. No rate was checked for a precursor of Mo, Ru or Hf, on a native oxide, or for any precursor on a layer.", "Outside the rates, energies are electronic ones, extrapolated to no smearing, with no zero-point, thermal or entropy terms and no spin–orbit coupling. They hold for this slab and coverage, and the slab's size wasn't varied for this case.", "The layer is one small, perfect patch, and its neighbours' rearranging adds noise to every energy. A molecule beside a gap, a step or an earlier loss may go much sooner. One that has made further bonds to the face or to its neighbours, which this layer leaves out, may go much later.", "These are calculated steps on ideal slabs, and no forecast of whether or where a film grows, even where the methods agree. A rule that we built on such steps called 22 of 50 published cases of selective deposition rightly (44%), where always saying “no selectivity” gets 25."], "doubts": ["This is one patch of 1.5 nm² of one glass, whose sites differ from each other and from other patches'. It has a hollow about 5 Å deep. All of its Mo is Mo(VI), where a real native oxide has lower oxides and the metal beneath it, which can take or give electrons.", "The step C₆H₆N* + H* → aniline uses up a cell's 2 remaining acidic H, so by itself it can take at most 2 of its 4 molecules, and only thins the layer.", "Some of these results are doubtful; see the notes after them."], "reactions": [{"sort": "leaving with a proton of the face's", "equation": "C₆H₆N* + H* → aniline", "outcome": "DFT joined no sound path from the reactants to the product. Nor did it find a saddle near the proposed top.", "doubts": ["Some of these results are doubtful; see the notes after them."], "values": [{"quantity": "energy of the constrained top, from the surface before it", "eV": {"r²SCAN+rVV10": 0.69, "HSE06-D3(BJ)": 0.93, "optB88-vdW": 0.66, "rev-vdW-DF2": 0.6}, "agreement": "The slab's 4 methods with dispersion agree on the sign, and span 0.33 eV, or 48% of r²SCAN+rVV10's value."}, {"quantity": "reaction energy with the by-product in the gas, from the surface before it", "eV": {"r²SCAN+rVV10": 0.67, "HSE06-D3(BJ)": 0.5, "optB88-vdW": 0.93, "rev-vdW-DF2": 0.75}, "agreement": "The slab's 4 methods with dispersion agree on the sign, and span 0.43 eV, or 64% of r²SCAN+rVV10's value."}], "notes": ["HSE06-D3(BJ)'s values are less sure, since the program warned of the surface before the step, the surface after the step and the constrained top (dispersion reference change)."], "states": [{"state": "the constrained top", "lengths_Å": {"H97–N124": 1.45, "O96–H97": 1.08, "N124–Mo12": 2.07}, "bonded_neighbours_Å": {"Mo12": "O3 1.68, O22 1.70, O34 1.91, O96 2.31, N124 2.07", "O96": "H97 1.08, Mo16 1.94, Mo12 2.31", "H97": "O96 1.08", "N124": "H131 1.03, C125 1.41, Mo12 2.07"}, "bader_charges_e": {"Mo12": 2.65, "O96": -1.19, "H97": 0.58, "N124": -1.3}, "gap_eV": {"r²SCAN+rVV10": 0.37, "HSE06-D3(BJ)": 0.84}, "dipole_e_Å": 1.4}, {"state": "the surface after the step", "is": "a minimum", "bonded_neighbours_Å": {"Mo12": "O3 1.69, O22 1.72, O34 1.81, O96 1.87", "O96": "Mo12 1.87, Mo16 1.90"}, "bader_charges_e": {"Mo12": 2.7, "O96": -1.11}, "moments_muB": {"cell": 0.0, "Mo44": -0.71, "N98": 0.38, "C102": 0.22, "C100": 0.17}, "gap_eV": {"r²SCAN+rVV10": 0.36, "HSE06-D3(BJ)": 1.38}, "band_edges_from_the_vacuum_eV": {"r²SCAN+rVV10": {"highest_filled": -4.87, "lowest_empty": -4.52}, "HSE06-D3(BJ)": {"highest_filled": -5.62, "lowest_empty": -4.23}}, "dipole_e_Å": 1.85}], "positions_Å": {"the constrained top": "O3 9.08 4.03 18.86; Mo12 9.58 4.14 17.26; Mo16 10.80 8.02 16.08; O22 9.80 2.56 16.68; O34 8.03 4.66 16.28; O96 10.13 6.30 16.67; H97 11.04 5.81 17.00; N124 11.59 4.58 17.54; C125 12.30 4.77 18.74; C126 13.57 4.20 18.87; C127 14.30 4.41 20.03; C128 13.78 5.18 21.07; C129 12.51 5.74 20.93; C130 11.77 5.54 19.77; H131 12.16 4.07 16.85; H132 13.98 3.60 18.07; H133 15.28 3.96 20.13; H134 14.35 5.34 21.97; H135 12.09 6.34 21.73; H136 10.79 5.99 19.67", "the surface after the step": "O3 9.56 4.45 18.77; Mo12 9.63 4.58 17.08; Mo16 10.94 7.98 16.15; O22 10.57 3.25 16.51; O34 7.95 4.46 16.41; O96 10.31 6.25 16.62"}, "notes_on_the_results": {"doubts": ["Its top is no saddle, but a structure on the way that stands in for one, so it's rough.", "The relaxation of the surface after the step ran out of steps, with a largest force of 0.06 eV/Å."]}}], "rates": {"about": "Rates are by transition-state theory, from each named method's energies on r²SCAN+rVV10's structures, with a value for each temperature. The spread is the range of the methods' logarithms. rev-vdW-DF2 and optB88-vdW are close kin, so their agreement shows little. Gases are ideal, with their translation, rigid rotation, symmetry number and spin. Calculated vibrations are r²SCAN+rVV10's harmonic ones, of the whole molecule and of the surface's light atoms that it engages. A small imaginary one counts as real, and any under 50 cm⁻¹ is raised to that. Estimated vibrations come from a rule of ours, which turns a gas's rigid motions into soft vibrations and is fitted to calculated ones, so their prefactors are only typical ones. On 919 calculated states, most of them outside that fit, it misses the free energy's thermal part by 12% on average (about 13-fold in a rate at 280 °C), and by far more with bulky ligands, so it's shifted to match a like calculated state where there is one. Every site is taken to cover 0.2 nm², to match the calculated one, to ignore its neighbours and to trap each molecule that strikes it while it's empty. Desorption follows from that by detailed balance. “At once” marks a constant over kT/h, about 10¹³ s⁻¹, where this theory fails and no spread is given. A reaction's rate is how fast an unreacted site is converted for good, if that were its only reaction. A layer's group that leaves as a molecule counts as lost only once it's in the gas. Tunnelling, other conformers and a weakly bound molecule's free gliding are left out, so the spread isn't the whole error. These are single steps on an ideal face, and not rates of growth.", "celsius": [150, 250, 350, 450], "reactions": [{"equation": "C₆H₆N* + H* → aniline", "note": "A constrained structure stands in for its transition state, so its rate is rough.", "vibrations": "calculated and estimated", "over_its_transition_state": {"log10_prefactor_per_second_at_250_C": 13.5, "arrhenius_activation_energy_eV_at_250_C": {"r²SCAN+rVV10": 0.68, "rev-vdW-DF2": 0.59, "optB88-vdW": 0.65, "HSE06-D3(BJ)": 0.92}, "log10_rate_constant_per_second": {"r²SCAN+rVV10": [5.3, 6.9, 8.0, 8.7], "rev-vdW-DF2": [6.4, 7.8, 8.7, 9.4], "optB88-vdW": [5.7, 7.2, 8.2, 8.9], "HSE06-D3(BJ)": [2.5, 4.6, 6.0, 7.1], "spread": [3.9, 3.2, 2.7, 2.3]}}, "log10_rate_per_site_per_second": {"r²SCAN+rVV10": [5.3, 6.9, 8.0, 8.7], "rev-vdW-DF2": [6.4, 7.8, 8.7, 9.4], "optB88-vdW": [5.7, 7.2, 8.2, 8.9], "HSE06-D3(BJ)": [2.5, 4.6, 6.0, 7.1], "spread": [3.9, 3.2, 2.7, 2.3]}}]}, "notes_on_the_results": {"doubts": ["D3's coefficients for Mo switch near these structures, by a step of about 0.18 eV for each such atom, so HSE06-D3(BJ)'s values are less sure."]}, "run_times": ["r²SCAN+rVV10 relaxation, with the learned potential PET-MAD choosing the steps, 3 runs (135 to 149 atoms): 344 to 9,465 s each on 16 vCPUs (AMD EPYC, Intel Xeon).", "r²SCAN+rVV10 single point, with a search for lower electronic states, 4 runs (135 to 149 atoms): 165 to 833 s each on 16 vCPUs (AMD EPYC, Intel Xeon).", "search for the step's paths with the learned potential PET-MAD and D3(BJ) (149 atoms): 2,686 s on 32 vCPUs (AMD EPYC).", "r²SCAN+rVV10 search for saddles and their ends in the DFT code, with the learned potential PET-MAD choosing the steps (149 atoms): 30,677 s on 16 vCPUs (Intel Xeon).", "search for the lowest product with the learned potential PET-MAD and D3(BJ) (149 atoms): 344 s on 32 vCPUs (Intel Xeon).", "r²SCAN+rVV10 relaxation of a molecule in the DFT code, with the learned potential PET-MAD choosing the steps (14 atoms): 109 s on 8 vCPUs (Intel Xeon).", "r²SCAN+rVV10 single point of a molecule in the DFT code, with a search for lower electronic states (14 atoms): 165 s on 8 vCPUs (Intel Xeon).", "r²SCAN+rVV10 search near a path's top in the DFT code, with the learned potential PET-MAD choosing the steps (149 atoms): 499 s on 16 vCPUs (AMD EPYC).", "rev-vdW-DF2 single point, with a search for lower electronic states, 3 runs (135 to 149 atoms): 48 to 345 s each on 16 vCPUs (AMD EPYC, Intel Xeon).", "optB88-vdW single point, with a search for lower electronic states, 3 runs (135 to 149 atoms): 60 to 452 s each on 16 vCPUs (AMD EPYC, Intel Xeon).", "HSE06-D3(BJ) single point, with a search for lower electronic states, 3 runs (135 to 149 atoms): 786 to 1,013 s each on 16 vCPUs (AMD EPYC, Intel Xeon).", "rev-vdW-DF2 single point of a molecule in the DFT code, with a search for lower electronic states (14 atoms): 61 s on 8 vCPUs (Intel Xeon).", "optB88-vdW single point of a molecule in the DFT code, with a search for lower electronic states (14 atoms): 68 s on 8 vCPUs (Intel Xeon).", "HSE06-D3(BJ) single point of a molecule in the DFT code, with a search for lower electronic states (14 atoms): 81 s on 8 vCPUs (Intel Xeon).", "r²SCAN+rVV10 force constants by finite differences in the DFT code, 3 runs (135 to 149 atoms): 418 to 867 s each on 16 vCPUs (AMD EPYC).", "r²SCAN+rVV10 force constants by finite differences in the DFT code (14 atoms): 369 s on 8 vCPUs (AMD EPYC)."]}